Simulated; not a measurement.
{"formula": "Na3Tl2I5", "space_group": "R-3m", "property": "refractive index and optical absorption", "method": {"name": "r²SCAN with spin–orbit coupling, by independent particles, with the shift that would give HSE06's gap without the coupling, and without excitons, local fields or phonons", "program": "dft", "known_error": "In our tests it missed 15 measured gaps of compounds of Tl, Pb or Bi by 0.4 eV on average, mostly too low, and eight refractive indices were 4% too high."}, "notes": ["Each transition is smeared by 0.1 eV, which limits how well an onset is placed.", "In our tests on five halides of Tl or Pb, HSE06's gap with the coupling was 0.4 to 1.0 eV narrower than the measured one.", "The remaining notes are on the crystal's structure and ground state.", "Without spin–orbit coupling, the gap in r²SCAN+rVV10 of a halide of Tl or Pb is typically about 10% too narrow.", "With spin–orbit coupling a gap in r²SCAN+rVV10 is usually too narrow, so it needn't be nearer the real one than the gap without."], "structure": {"cell": {"a": 4.622, "c": 58.963}, "sites": [["Na", "3a", 0, 0, 0], ["Na", "6c", 0, 0, 0.1974], ["Tl", "6c", 0, 0, 0.4013], ["I", "3b", 0, 0, 0.5], ["I", "6c", 0, 0, 0.1057], ["I", "6c", 0, 0, 0.303]], "relaxed_in": "r²SCAN+rVV10", "starting_structure": "a calculated one, made by putting other elements into a structure from the Materials Project or the Crystallography Open Database and relaxing it with the learned potential PET-OMat"}, "values": {"refractive_index_at_long_wavelengths": 2.11, "electronic_permittivity": 4.46, "refractive_index_at_589_nm": 2.23, "refractive_index_at_589_nm_by_polarisation": {"across c": 2.2, "along c": 2.29}, "birefringence_at_long_wavelengths": 0.071, "birefringence_at_589_nm": 0.091, "abbe_number": 12, "onset_of_direct_absorption_at_1_per_μm_eV": 3.33, "onset_above_band_gap_eV": 0.19, "onset_of_direct_absorption_at_10_per_μm_eV": 3.82, "direct_absorption_at_589_nm_per_μm": 0, "efficiency_of_an_ideal_solar_cell_0.5_μm_thick_by_direct_absorption_percent": 2.0}, "ground_state": {"method": "r²SCAN+rVV10", "program": "dft", "energy_above_hull_meV_per_atom": 15, "magnetic_order": "none"}, "notes_on_the_results": {"notes": ["Every transition is moved up by 0.24 eV, which without the coupling would make the least direct gap 3.60 eV, as in HSE06. The coupling narrows r²SCAN's least direct gap by 0.38 eV, to 2.99 eV, which the shift makes 3.23 eV. It narrows r²SCAN's band gap by 0.32 eV, and the same change turns the 3.47 eV in HSE06 into 3.14 eV.", "Some polarisation reaches 1 per μm at 3.28 eV, and at 3.38 eV all of them do, a spread of 0.11 eV. By axis, it is first reached at 3.38 eV across c and 3.28 eV along c.", "Up to 10 eV, the mean ε₂, smoothed by 0.1 eV, has peaks of 5.7 at 4.2 eV, 6.7 at 5.0 eV, 7.2 at 5.6 eV and 5.1 at 7.3 eV.", "Sunlight (AM1.5G) offers 1.2 mA/cm² above the band gap of 3.14 eV, of which a film 500 nm thick on a mirror, with no reflection at its front, absorbs 0.8 by direct transitions. With only the radiative loss of a perfect absorber with that gap, a film's efficiency would be 2.0%.", "Without the coupling, by the same functional and shift, absorption would reach 1 per μm at 3.82 eV, which is 0.35 eV above its band gap of 3.47 eV; the spread between polarisations would be 0.49 eV; the index at 589 nm would be 2.18; the Abbe number would be 15.2; a film's efficiency would be 0.4%."]}, "run_times": {"this_property": ["r²SCAN single point, 2 runs (10 atoms): 6 s (25 k-points) and 10 s (128 k-points) on 4 vCPUs (Intel Xeon).", "r²SCAN single point with band energies, 2 runs (10 atoms, 25 k-points): 13 s (bands at 35 k-points) and 15 s (bands at 32 k-points) on 4 vCPUs (Intel Xeon).", "HSE06 single point with band energies (10 atoms, 16 k-points, bands at 2 k-points): 16 s on 16 vCPUs (Intel Xeon).", "r²SCAN+SOC single point with band energies (10 atoms, 25 k-points, with a search for the band edges over many further k-points): 13 s on 16 vCPUs (Intel Xeon).", "r²SCAN+SOC single point with independent-particle optics (10 atoms, 49 k-points, 3,136-point k-mesh for the optics, 262 bands): 10 min on 16 vCPUs (Intel Xeon).", "r²SCAN single point with independent-particle optics (10 atoms, 49 k-points, 3,136-point k-mesh for the optics, 131 bands): 42 s on 16 vCPUs (Intel Xeon).", "r²SCAN single point with independent-particle optics (10 atoms, 49 k-points, 131 bands, k·p interpolation between the k-points): 55 s on 4 vCPUs (Intel Xeon).", "Together these used 3.1 vCPU-hours."]}}